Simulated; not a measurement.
{"formula": "Mg2Co3O8", "space_group": "P6_3mc", "property": "dielectric response", "method": {"name": "r²SCAN+U (U = 2.3 eV on Co) finite displacements for the vibrations and the Born charges, by forces and Berry phases, and HSE06 perturbation theory for the electronic permittivity, at 0 K, in its magnetic order", "program": "dft", "known_error": "In our tests of this method on magnetic insulators in which HSE06 gave a value, most of them with a U, the electronic permittivity was typically 5% from the measured one (12 crystals, whose mean errors reached 10%), and the static one typically 7% (15, many measured at room temperature, whose mean errors reached 21%)."}, "notes": ["Perturbation theory here doesn't take r²SCAN with spin, so the electronic permittivity is HSE06's, on the same structure.", "The indices and the reflectance, at normal incidence, hold well below the gap and above the vibrations, and the polarisability is by Clausius and Mossotti's relation. A single permittivity is a mean over directions, and the single index and the reflectance follow from the mean electronic permittivity. The principal indices are listed lowest first, and the birefringence is their spread.", "Tensors have x along a and y in the plane of a and b, and a Born tensor is that of the atom at its site's listed position, with a row for each direction of the field. An element's sites are numbered in the structure's order.", "The listed frequencies are harmonic, at Γ and transverse, with each degenerate set given once. Stability away from Γ wasn't calculated.", "The static permittivity is for a cell that keeps its shape, so it leaves out any part from a piezoelectric strain.", "The remaining notes are on the crystal's structure and ground state.", "In our tests on oxides, the gap in r²SCAN with a U missed measured ones by 0.5 eV on average, and was about as often too wide as too narrow.", "r²SCAN+U can choose the wrong magnetic order, or give one to a crystal that really has none."], "caution": "Some of these results are doubtful; see the notes after them.", "values": {"static_permittivity": 11.6, "electronic_permittivity": 6.35, "ionic_permittivity": 5.21, "refractive_index": 2.52, "principal_refractive_indices": [1.963, 2.757, 2.757], "birefringence": 0.794, "reflectance_below_the_gap": 0.186, "electronic_polarisability_Å3_per_formula_unit": 19.5, "static_permittivity_tensor": [[13.9, 0, 0], [0, 13.9, 0], [0, 0, 6.9]], "electronic_permittivity_tensor": [[7.6, 0, 0], [0, 7.6, 0], [0, 0, 3.85]], "born_charges_e": [{"site": "Mg1", "mean": 2.11, "tensor": [[1.95, 0, 0], [0, 1.95, 0], [0, 0, 2.43]]}, {"site": "Mg2", "mean": 2.5, "tensor": [[2.11, 0, 0], [0, 2.11, 0], [0, 0, 3.3]]}, {"site": "Co", "mean": 3.38, "tensor": [[4.89, -0.76, -1.9], [-0.76, 4.01, 1.1], [-0.49, 0.28, 1.23]]}, {"site": "O1", "mean": -1.32, "tensor": [[-1.76, 0, 0], [0, -1.76, 0], [0, 0, -0.46]]}, {"site": "O2", "mean": -1.99, "tensor": [[-2.31, 0, 0], [0, -2.31, 0], [0, 0, -1.37]]}, {"site": "O3", "mean": -1.84, "tensor": [[-1.77, -0.74, -0.22], [-0.74, -2.62, 0.12], [-0.46, 0.27, -1.13]]}, {"site": "O4", "mean": -1.97, "tensor": [[-1.8, -0.78, 0.09], [-0.78, -2.7, -0.05], [0.34, -0.2, -1.4]]}], "infrared_active_frequencies_cm-1": [248, 262, 279, 294, 347, 348, 408, 411, 441, 493, 496, 523, 537, 547, 595, 600, 653, 657, 686, 704, 734], "permittivity_that_each_adds": [0.01, 0.19, 0.05, 0.24, 0.64, 0.07, 0.22, 0.0, 0.59, 0.04, 0.36, 0.1, 1.59, 0.3, 0.01, 0.45, 0.0, 0.0, 0.17, 0.15, 0.01], "other_optical_frequencies_cm-1": [91, 162, 216, 227, 231, 261, 295, 305, 333, 366, 394, 424, 439, 447, 448, 490, 497, 503, 517, 536, 536, 550, 596, 601, 653, 662, 692, 741, 754], "highest_polar_longitudinal_frequency_cm-1": 766}, "structure": {"cell": {"a": 5.648, "c": 9.236}, "sites": [["Mg", "2b", "1/3", "2/3", 0], ["Mg", "2b", "1/3", "2/3", 0.4033], ["Co", "6c", 0.1641, 0.8359, 0.6802], ["O", "2a", 0, 0, 0.0733], ["O", "2b", "1/3", "2/3", 0.788], ["O", "6c", 0.1575, 0.8425, 0.2788], ["O", "6c", 0.4813, 0.5187, 0.5655]], "relaxed_in": "r²SCAN+U (U = 2.3 eV on Co)", "starting_structure": "a calculated one from the Alexandria database"}, "ground_state": {"method": "r²SCAN+U", "program": "dft", "energy_above_hull_meV_per_atom": 79, "magnetic_order": "ferromagnetic", "kind_of_order_is_decided_in_this_method": false}, "notes_on_the_results": {"notes": ["Of the 5.21 that the ions add to the mean permittivity, 1.59 comes from the vibration at 537 cm⁻¹ (kinetic energy 88% O), 0.64 from that at 347 cm⁻¹ (80% Mg and 16% O) and 0.59 from that at 441 cm⁻¹ (72% O, 16% Co and 12% Mg). The lowest vibration that adds 0.1 or more is at 262 cm⁻¹ (42% Mg, 31% Co and 26% O), and adds 0.19. The polar vibrations' mean frequency, weighted by what each adds and taken over inverse squares, is 439 cm⁻¹.", "The lowest optical vibration's kinetic energy is 60% Co and 36% O, and the highest one's 84% O and 14% Co.", "Where the gap without exact exchange is narrow or closed, as it is here, HSE06's electronic permittivity can be far off.", "For comparison, the crystal was relaxed again and calculated wholly in PBEsol, with a U of 3.32 eV on Co. Its volume there is the same. Its gap on the k-mesh is then 0.94 eV. That gives a mean electronic permittivity of 8.32 and a static one of 13.4, with the lowest vibration at 87 cm⁻¹. That relaxation, and any run in PBEsol with phonons or Berry phases, count in this record's times, but not in its values.", "The remaining notes are on the crystal's structure and ground state.", "The magnetic order is undecided, since the lowest states are too close to rank with confidence.", "The gap depends on the order: in r²SCAN+U and on the same k-points, another state, with opposed spins and no net moment, has a gap that is 0.23 eV wider."]}, "run_times": {"this_property": ["r²SCAN+U finite-difference Γ-point phonons with their ground state (26 atoms, 144 k-points, spin-polarised): 16 min on 16 vCPUs (Intel Xeon).", "r²SCAN+U single point with Berry-phase polarisation, 21 runs (26 atoms, 196 k-points, spin-polarised): 26 s to 2.8 min each on 16 vCPUs, summing to 28 min.", "HSE06 single point (26 atoms, 48 k-points, spin-polarised): 4.9 min on 16 vCPUs (Intel Xeon).", "HSE06 DFPT permittivity and Born charges with their ground state (26 atoms, 48 k-points, further k-points of its own for the field's response, spin-polarised): 16 min on 32 vCPUs (Intel Xeon).", "PBEsol+U single point, 4 runs (26 atoms, spin-polarised): from 19 s (48 k-points) to 53 s (192 k-points) on 4 vCPUs (AMD EPYC), summing to 2.4 min.", "PBEsol+U search for the lowest filling of the orbitals (26 atoms, 18 k-points, spin-polarised, light settings): 82 s on 4 vCPUs (AMD EPYC).", "PBEsol+U relaxation (26 atoms, 100 k-points, spin-polarised, 5 steps): 21 s on 16 vCPUs (AMD EPYC).", "PBEsol+U single point with band energies, 2 runs (26 atoms, 196 k-points, spin-polarised): 27 s (bands at 30 k-points) and 34 s (bands at 66 k-points) on 16 vCPUs (AMD EPYC).", "PBEsol+U single point with band energies (26 atoms, 196 k-points, bands at 6 k-points, spin-polarised): 55 s on 4 vCPUs (AMD EPYC).", "PBEsol+U DFPT Γ-point phonons, permittivity and Born charges with their ground state (26 atoms, 144 k-points, further k-points of its own for the field's response, spin-polarised): 3.5 min on 16 vCPUs (AMD EPYC).", "Together these used 23 vCPU-hours."]}}